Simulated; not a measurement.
{"formula": "SrFe2As2", "space_group": "I4/mmm", "property": "relaxed structure and ground state", "method": {"name": "revPBE+D3", "program": "dft", "in_general": "The crystal is relaxed with density functional theory in a plane-wave PAW code, using revPBE+D3, with spin. That is revPBE, a GGA functional, with the D3(BJ) correction for dispersion forces. DFT starts from a learned potential's guess (PET-MAD or PET-OMat) where that lies near the starting structure, and from the starting structure too where the guess goes far. A few collinear magnetic orders are tried wherever a moment survives, and the relaxation keeps the starting symmetry unless such an order lowers it. All this is at 0 K, for perfectly ordered crystals, without zero-point energy, spin–orbit coupling or a Hubbard U."}, "values": {"volume_Å3_per_atom": 17.76, "density_g_per_cm3": 6.53, "formation_energy_eV_per_atom": -0.586, "band_gap_eV": 0.0, "magnetic_order": "antiferromagnetic", "net_spin_moment_μB_per_formula_unit": 0.0, "largest_atomic_spin_moment_μB": 1.7}, "structure": {"cell": {"a": 3.88, "c": 11.8}, "sites": [["Sr", "2a", 0, 0, 0], ["Fe", "4d", 0, 0.5, 0.25], ["As", "4e", 0, 0, 0.3613]], "relaxed_in": "revPBE+D3", "starting_structure": "a measured one from the Crystallography Open Database", "before_relaxation": {"space_group": "I4/mmm", "cell": {"a": 3.924, "c": 12.364}, "sites": [["Sr", "2a", 0, 0, 0], ["Fe", "4d", 0, 0.5, 0.25], ["As", "4e", 0, 0, 0.36]]}}, "measured": ["Measured at 297 K: a = 3.924 Å and c = 12.364 Å (Journal of Physics: Condensed Matter 20, 452201_1, 2008; COD 9016374). The relaxed volume is 6.7% smaller. In the measured cell, the relaxed fractional coordinates put every atom within 0.02 Å of its measured place."], "notes_on_the_results": {"notes": ["Relaxed SrFe₂As₂: space group I4/mmm, 5 atoms in the primitive cell, 17.76 Å³ per atom, 6.53 g/cm³", "Neighbours: Sr has 8 As at 3.19 Å [SrAs₈ cube]. Fe has 4 As at 2.34 Å and 4 Fe at 2.74 Å [FeAs₄ tetrahedron]. As has 4 Fe at 2.34 Å and 4 Sr at 3.19 Å. The shortest Sr–Fe distance is 3.53 Å and Sr–Sr 3.88 Å.", "Formation energy: −0.586 eV per atom, from fcc Sr (space group Fm-3m), ferromagnetic bcc Fe (space group Im-3m) and grey As (space group R-3m).", "Magnetism: antiferromagnetic, with no net moment. Spins are opposed in half of the Fe–Fe pairs at 2.74 Å and in all at 3.88 Å. The moments within atomic spheres, whose radii are about 0.4 of each atom's shortest bond and so grow with it, are Fe ±1.70 μB.", "This is the lowest state found from 21 collinear starts. On one structure close to the final one, rougher runs with fewer k-points give the states these energies in meV per Fe, by the share of Fe–Fe pairs that are opposed: this order (half at 2.74 Å and all at 5.91 Å), −84; half at 2.74 Å and none at 5.91 Å, −71; all at 2.74 Å and all at 5.91 Å (1.3 μB on Fe), −17.8; all at 2.74 Å and none at 5.91 Å (1.1 μB on Fe), −6.5; parallel (0.3 μB on Fe), 0. With each relaxed and with the full k-points, this state lies 35 meV per Fe below the state without moments. The list leaves out further states, from +0.1 up.", "This order strains the crystal by up to 1.0%, which is averaged out in the structure above.", "Band gap (revPBE+D3): none, as the valence and conduction bands overlap, by at least 0.20 eV. The density of states at the Fermi level, averaged over about 0.1 eV, is 0.17 per eV per atom."]}, "run_times": {"this_calculation": ["revPBE+D3 single point, 29 runs: from 3 s (5 atoms, 400 k-points, light settings) to 19 s (10 atoms, 288 k-points, spin-polarised, light settings) on 4 vCPUs (AMD EPYC), summing to 3.3 min.", "revPBE+D3 single point, 3 runs (spin-polarised): from 9 s (20 atoms, 128 k-points, light settings) to 24 s (10 atoms, 600 k-points) on 16 vCPUs (AMD EPYC), summing to 43 s.", "revPBE+D3 relaxation, 7 runs (5 atoms): from 6 s (512 k-points, 5 steps) to 12 s (400 k-points, spin-polarised, 8 steps) on 4 vCPUs (AMD EPYC), summing to 63 s.", "revPBE+D3 relaxation, 3 runs (10 atoms, spin-polarised): from 6 s (240 k-points, 2 steps) to 10 s (200 k-points, 7 steps) on 16 vCPUs, summing to 24 s.", "revPBE+D3 single point with band energies, 4 runs (10 atoms, 600 k-points, spin-polarised): from 18 s (bands at 33 k-points) to 27 s (bands at 706 k-points) on 16 vCPUs (AMD EPYC), summing to 92 s.", "s-dftd3, D3 dispersion energies at several volumes (5 atoms): 1 s on 4 vCPUs (AMD EPYC).", "Together these used 60 vCPU-minutes."]}}